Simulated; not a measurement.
{"formula": "(SeCl3)(AsF6)", "space_group": "P2_1/c", "property": "Bader charges", "method": {"name": "r²SCAN+rVV10, with Bader's analysis of the density", "program": "our DFT code", "known_error": "In our tests on over 100 crystals, our DFT code's and VASP's mean charges of an element differed by 0.01 e in the median, and by about 0.3 e at most, in perchlorates, where our DFT code's match a calculation with all the electrons."}, "notes": ["A Bader charge is not an oxidation state: in a salt it's usually smaller, and in an alloy it also counts how the atoms share the space.", "Our own script averages the atoms' charges, and gives any maximum of the density on a bond between two like atoms of a non-metal or metalloid to those atoms.", "The remaining notes are on the crystal's structure and ground state.", "In a crystal of molecules, the gap in r²SCAN+rVV10 was typically 35 to 45% narrower than by G₀W₀ in our tests."], "structure": {"cell": {"a": 7.451, "b": 9.165, "c": 11.844, "beta": 100.19}, "sites": [["As", "4e", 0.1906, 0.2459, 0.0734], ["Se", "4e", 0.1778, 0.6758, 0.6913], ["Cl", "4e", 0.2096, 0.61, 0.26], ["Cl", "4e", 0.2816, 0.5499, 0.8392], ["Cl", "4e", 0.406, 0.6715, 0.605], ["F", "4e", 0.0231, 0.6937, 0.9978], ["F", "4e", 0.0919, 0.0759, 0.0933], ["F", "4e", 0.1332, 0.1961, 0.7029], ["F", "4e", 0.236, 0.1837, 0.9428], ["F", "4e", 0.2844, 0.086, 0.5534], ["F", "4e", 0.3984, 0.1828, 0.1439]], "relaxed_in": "r²SCAN+rVV10", "starting_structure": "a measured one from the Crystallography Open Database"}, "values": {"mean_charges_e": {"As": 3.26, "Se": 1.45, "Cl": -0.18, "F": -0.7}, "mean_basin_volumes_Å3": {"As": 5.0, "Se": 15.3, "Cl": 29.4, "F": 14.9}}, "ground_state": {"method": "r²SCAN+rVV10", "program": "our DFT code", "energy_above_hull_meV_per_atom": 0, "magnetic_order": "none"}, "notes_on_the_results": {"notes": ["The remaining notes are on the crystal's structure and ground state.", "Its volume ends 6% smaller than in the measured structure from which it began. The calculation leaves out thermal and zero-point expansion."]}, "run_times": {"this_property": ["Our DFT code, r²SCAN+rVV10 single point with Bader charges (44 atoms, 60 k-points): 66 s on 16 vCPUs (Intel Xeon)."]}}